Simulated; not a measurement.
{"formula": "LaCu2Al2", "space_group": "I4/mmm", "property": "plasma frequency and Fermi velocity", "method": {"name": "r²SCAN", "program": "The DFT code and BoltzTraP2 26.3.1", "known_error": "In our tests on 28 metals, its plasma frequencies missed the measured ones by 13% in the median and were mostly too high, most of all in the magnets Fe and FeSn, at 1.7 and 2.6 times the measured."}, "notes": ["BoltzTraP2 interpolated the bands from 180 irreducible k-points. The sums over the Fermi surface are at 300 K, without spin–orbit coupling. The plasma frequency is Drude's, unscreened. All electrons are taken to have one mean free path λ, which isn't calculated. Correlations that make electrons heavier are left out."], "values": {"plasma_frequency_eV": 5.12, "rms_fermi_velocity_1e5_m_per_s": 5.78, "resistivity_times_mean_free_path_1e-16_ohm_m2": 11.7, "lowest_plasma_frequency_eV": 5.08, "highest_plasma_frequency_eV": 5.19, "resistivity_times_mean_free_path_along_best_axis_1e-16_ohm_m2": 11.5, "resistivity_times_mean_free_path_along_worst_axis_1e-16_ohm_m2": 12.0}, "structure": {"cell": {"a": 4.396, "c": 9.81}, "sites": [["La", "2a", 0, 0, 0], ["Cu", "4d", 0, 0.5, 0.25], ["Al", "4e", 0, 0, 0.3652]], "relaxed_in": "r²SCAN", "starting_structure": "a calculated one from the Alexandria database"}, "ground_state": {"method": "r²SCAN", "program": "dft", "energy_above_hull_meV_per_atom": 66, "magnetic_order": "none"}, "notes_on_the_results": {"notes": ["The plasma frequency is 5.08 eV in the ab plane and 5.19 along c, with a root mean square of 5.12. On their own k-mesh, these sums have 0.57 states per eV and atom at the Fermi level.", "The resistivity times λ is 11.5 × 10⁻¹⁶ Ω m² in the ab plane and 12.0 along c, with a harmonic mean of 11.7.", "The remaining notes are on the crystal's structure and ground state.", "Another structure of this formula, one from Alexandria in space group I4/mmm too but with its atoms arranged differently, lies 47 meV per atom below the crystal."]}, "run_times": {"this_property": ["r²SCAN single point with band energies, 3 runs (5 atoms, 512 k-points): from 14 s (bands at 89 k-points) to 25 s (bands at 320 k-points) on 4 vCPUs (Intel Xeon), summing to 56 s.", "BoltzTraP2, band interpolation and Boltzmann transport, 2 runs (5 atoms, 4 bands): 6 s (89 irreducible k-points) and 6 s (180 irreducible k-points) on 4 vCPUs (AMD EPYC).", "Together these used 4.5 vCPU-minutes."]}}